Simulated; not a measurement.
{"material": "amorphous Ge₄₈S₃₇Se₁₅", "nominal_atomic_percent": {"Ge": 48.0, "S": 37.0, "Se": 15.0}, "how_its_cells_were_made": "A learned potential (a NEP) cooled 6 melts of about 100 atoms (starting temperature 1200 K) at 0.7 K/ps, under 0.3 GPa, and another, PET-MAD, annealed them. VASP, in r²SCAN+rVV10 without spin, then relaxed each glass's atoms and volume at 0 K. The melts were cooled under a load, which was chosen to bring six trial glasses near their measured densities. So fast a quench leaves more disorder than a real glass has, and the composition may really crystallise or unmix.", "cells": 6, "density": {"method": "The volume that VASP's r²SCAN+rVV10 gave after the learned potential's quench.", "known_error": "It was about 4% under the measured density in 32 chalcogenide glasses and films.", "g_per_cm3": 3.91}, "thermal_conductivity": {"method": "Calculated by the harmonic theory of Allen and Feldman, in r²SCAN+rVV10 without spin, by our plane-wave PAW DFT code. That relaxed each cell's atoms again at its volume, to 0.003 eV/Å, and found its force constants by perturbation theory, at 300 eV and Γ. They were interpolated to 4×4×4 wavevectors, with the long-ranged forces of the Born charges. A mode's diffusivity sums its couplings to the others by the heat flux, and we gave that sum's delta function a Gaussian's standard deviation of 0.51 to 0.53 meV, which is four spacings of the lower half of the modes. The modes have Bose–Einstein statistics, and the structure is frozen at every temperature. Anharmonicity, the long free paths of sound waves, any electrons' heat and a film's interfaces are left out.", "known_error": "It usually reads low, and it failed its check on changes. For about 35 chalcogenide glasses and films at room temperature, it gave a median of about 0.75 of the measured value, and 0.6 to 1.15 for eight in ten. Most bulk selenides read about 0.7, as did Ge₂Sb₂Te₅, the best-measured film, while one laboratory's films and two Te-rich glasses mostly read high. It followed the changes among bulk Ge–Ga–Se glasses, but among like tellurides it did worse than assuming none. Other temperatures are unchecked, and many such glasses soften or crystallise below 600 K.", "numerical_tests": "In tests on about ten chalcogenide cells, another k-point moved the value at 300 K by up to 4%, and the recommended 500 eV by about 1% at most. Leaving out the Born charges' forces lowered it by 2 to 6%. VASP's force constants, with our own sum, gave 7% more in one cell. Twice the atoms moved GeSe₂'s by −1 ± 3%.", "at_300_k_w_per_m_k": 0.231, "its_standard_error_over_the_cells": 0.005, "by_cell_at_300_k_w_per_m_k": {"1": 0.244, "2": 0.209, "3": 0.243, "4": 0.232, "5": 0.236, "6": 0.224}, "thermal_diffusivity_at_300_k_mm2_per_s": 0.15, "by_temperature_w_per_m_k": {"100 K": 0.193, "150 K": 0.214, "200 K": 0.223, "250 K": 0.228, "300 K": 0.231, "400 K": 0.234, "500 K": 0.236, "600 K": 0.237}}, "minimum_thermal_conductivity": {"method": "Cahill and Pohl's formula, for comparison, with the speeds of sound from Voigt's averages of VASP's r²SCAN+rVV10 elastic constants. For those a learned potential proposed how the ions follow a strain.", "known_error": "It reads high. For about 35 chalcogenides, the value at 300 K was a median 1.3 times the measured one, and 1.1 to 2.1 for eight in ten. Such cells' Young's moduli average about 14% under the measured ones, so the speeds are probably a little low.", "longitudinal_and_transverse_speeds_km_per_s": [3.15, 1.77], "at_300_k_w_per_m_k": 0.42, "at_high_temperature_w_per_m_k": 0.44}, "thermodynamics": {"method": "Our harmonic sums over the same r²SCAN+rVV10 modes of our DFT code, at constant volume.", "known_error": "They weren't checked against measurements. They leave out anharmonicity, expansion, the glass transition and the configurational entropy.", "heat_capacity_j_per_g_k": {"100 K": 0.256, "150 K": 0.323, "200 K": 0.36, "250 K": 0.38, "300 K": 0.393, "400 K": 0.407, "500 K": 0.413, "600 K": 0.417}, "vibrational_entropy_at_300_k_j_per_k_and_mole_of_atoms": 34.9, "zero_point_energy_mev_per_atom": 33.7}, "vibrations": {"method": "Our sums over the same harmonic r²SCAN+rVV10 modes and Allen–Feldman diffusivities of our DFT code, with the cells pooled. A participation ratio is 1 where all atoms share a mode's energy equally.", "known_error": "They weren't checked against measurements. In four cells of various glasses, VASP's wavenumbers agreed within about 5 cm⁻¹ (root mean square). So small a cell describes the lowest band poorly, and overstates a localised mode's participation ratio.", "columns": ["per cent of the modes", "their mean diffusivity in mm²/s", "per cent of the conductivity at 300 K", "their mean participation ratio at Γ", "per cent of the infrared intensity at Γ, by the Born charges of every cell"], "by_wavenumber_per_cm": {"0 to 50": [8.3, 0.456, 27.2, 0.41, 1.2], "50 to 100": [21.7, 0.241, 37.4, 0.45, 5.4], "100 to 150": [18.4, 0.14, 18.1, 0.39, 9.0], "150 to 200": [11.2, 0.079, 6.0, 0.25, 10.9], "200 to 250": [10.9, 0.056, 4.0, 0.18, 14.5], "250 to 300": [11.0, 0.05, 3.5, 0.15, 20.1], "300 to 350": [9.4, 0.043, 2.4, 0.1, 21.2], "350 to 400": [7.8, 0.034, 1.5, 0.08, 15.5], "400 to 450": [1.4, 0.009, 0.1, 0.05, 2.2]}}, "dielectric_response": {"method": "Perturbation theory in r²SCAN+rVV10 by our DFT code, on one shifted k-point, with the ions' part from the harmonic modes at Γ. One soft mode can dominate that part in a cell, so these are medians over every cell.", "known_error": "These weren't checked against measurements, and defect levels in a quenched cell's gap can inflate them. In 99 chalcogenide cells the electronic constant was a median 6% above that of a method in VASP, and the static one 9%. In cells 1, 3, 4 and 5, the program warned that the k-points may be too few for this response.", "electronic_dielectric_constant": 9.69, "static_dielectric_constant": 19.2, "mean_born_charges_e": {"Ge": 2.13, "S": -2.02, "Se": -1.75}}, "run_times": ["r²SCAN+rVV10 relaxation, perturbation theory with a field and Allen–Feldman sums in our DFT code, 6 runs (100 atoms): 494 to 750 s each on 16 vCPUs (AMD EPYC)."]}